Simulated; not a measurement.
{"formula": "FeRu4Al5", "space_group": "P4/mmm", "property": "Mössbauer parameters", "of": {"nucleus": "99Ru"}, "method": {"name": "r²SCAN", "program": "dft", "known_error": "In our tests its isomer shifts missed 11 measured ones by 0.06 mm/s on average, of a range of 1.9."}, "notes": ["The parameters are for atoms at rest. Velocities are for the γ ray of 89.4 keV. The coupling is eQVzz, for the excited level's tabulated quadrupole moment Q of +231 mb (Stone, IAEA, INDC(NDS)-0833, 2021). A site's number counts its element's sites in the structure's order.", "The hyperfine field rests on the calculated magnetic order, leaves out its orbital and dipolar parts, which can be as large, and isn't given as a value. In our tests on two oxides, with parallel spins, it was 0.9 and 2.9 times the measured one.", "The isomer shift is against Ru metal, from the density at the nucleus by a straight line that is fitted to the measured shifts of 11 sites. Four of those are complex ions, which we calculated in salts of our own choice. We haven't compared this nucleus's calculated couplings with measured ones.", "The gradients are those of the magnetic state, whose order, uneven filling of the orbitals or slight distortion can give a site a gradient or an asymmetry that the structure's symmetry forbids.", "The remaining notes are on the crystal's structure and ground state.", "r²SCAN puts the magnetic metals Cr, Fe and Co too low in energy beside many of their compounds, so one that has been made can seem unstable, most of all where that element is among its competing phases.", "r²SCAN can give a metal moments that are too large, or that the real one lacks, and can choose the wrong order."], "caution": "The crystal's structure or ground state is in some doubt; see the notes after the results.", "structure": {"cell": {"a": 3.026, "c": 14.426}, "sites": [["Fe", "1a", 0, 0, 0], ["Ru", "2g", 0, 0, 0.1898], ["Ru", "2g", 0, 0, 0.3973], ["Al", "1d", 0.5, 0.5, 0.5], ["Al", "2h", 0.5, 0.5, 0.0989], ["Al", "2h", 0.5, 0.5, 0.2963]], "relaxed_in": "r²SCAN", "starting_structure": "a calculated one from the Alexandria database"}, "values": {"sites": {"Ru1": {"isomer_shift_mm_per_s": -0.4, "quadrupole_coupling_mm_per_s": 0.03, "contact_hyperfine_field_T": null}, "Ru2": {"isomer_shift_mm_per_s": -0.41, "quadrupole_coupling_mm_per_s": -0.11, "Vzz_1e21_V_per_m2": -1.47, "asymmetry": 0.41, "Vzz_axis": "along c", "contact_hyperfine_field_T": null}}, "mean_isomer_shift_mm_per_s": -0.4}, "ground_state": {"method": "r²SCAN", "program": "dft", "energy_above_hull_meV_per_atom": 49, "magnetic_order": "antiferromagnetic"}, "notes_on_the_results": {"notes": ["At Ru1, a coarser mesh of k-points changes the quadrupole coupling by 0.02 mm/s.", "So its gradient, in 10²¹ V/m², isn't given as a value: Vzz = +0.44 at right angles to c and η = 0.57.", "At Ru1 the calculation gives a contact hyperfine field of size 7.2 T.", "At Ru2, a coarser mesh of k-points changes the quadrupole coupling by 0.01 mm/s.", "At Ru2 the calculation gives a contact hyperfine field of size 1.5 T.", "By Löwdin's projections, Ru1's d orbitals hold 7.65 electrons, and dxy + dx²−y² − (dxz + dyz)/2 − dz² is −0.01, with z along the axis of Vzz; Ru2's d orbitals hold 7.61 electrons, and dxy + dx²−y² − (dxz + dyz)/2 − dz² is −0.02, with z along the axis of Vzz. These counts move charge from anions to cations, so they compare only between sites with like neighbours, and to about 0.03 electron. A positive imbalance makes Vzz more positive, but uneven p orbitals, which aren't counted, often outweigh it.", "The remaining notes are on the crystal's structure and ground state.", "In its magnetic order, a distortion strains the crystal by up to 0.3%, which is averaged out in the structure that is given."]}, "run_times": {"this_property": ["r²SCAN single point with electric field gradients, 2 runs (20 atoms, spin-polarised): 55 s (336 k-points) and 82 s (720 k-points) on 16 vCPUs (AMD EPYC).", "r²SCAN single point (20 atoms, 336 k-points, spin-polarised): 68 s on 16 vCPUs (AMD EPYC).", "Together these used 55 vCPU-minutes."]}}